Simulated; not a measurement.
{"formula": "CoHf2N2", "space_group": "I4/mmm", "property": "band gap", "method": {"name": "HSE06, without phonons or spin–orbit coupling", "program": "dft", "known_error": "In our tests HSE06 left no gap in two magnets that are measured to have one of about 1 eV or more."}, "notes": ["The calculation keeps the crystal's symmetry, so it could miss a gap that needs orbitals or charges to order, or atoms to pair.", "The remaining notes are on the crystal's structure and ground state.", "r²SCAN can give a metal moments that are too large, or that the real one lacks, and can choose the wrong order."], "structure": {"cell": {"a": 3.141, "c": 11.817}, "sites": [["Co", "2a", 0, 0, 0], ["Hf", "4e", 0, 0, 0.3559], ["N", "4e", 0, 0, 0.1662]], "relaxed_in": "r²SCAN", "starting_structure": "a calculated one, made by putting other elements into a structure from the Materials Project or the Crystallography Open Database and relaxing it with the learned potential PET-OMat"}, "values": {"band_gap_eV": 0.0}, "ground_state": {"method": "r²SCAN", "program": "dft", "energy_above_hull_meV_per_atom": 0, "band_gap_eV": 0.0, "band_gap_with_spin_orbit_eV": 0.0, "magnetic_order": "ferromagnetic"}, "notes_on_the_results": {"notes": ["Neither spin has a gap at the Fermi level in HSE06."]}, "run_times": {"this_property": ["HSE06 single point with band energies, 2 runs (5 atoms, 243 k-points, bands at 8 k-points, spin-polarised): 21 to 22 s each on 16 vCPUs (AMD EPYC).", "PBEsol+U single point, 2 runs (5 atoms, 75 k-points, spin-polarised): 5 s each on 4 vCPUs (AMD EPYC).", "PBEsol+U search for the lowest filling of the orbitals (5 atoms, 75 k-points, spin-polarised, light settings): 4 s on 4 vCPUs (AMD EPYC).", "Together these used 12 vCPU-minutes."]}}